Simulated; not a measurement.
{"formula": "Li2ScSbO", "space_group": "P4/mmm", "property": "electric field gradients and quadrupole couplings", "method": {"name": "r²SCAN", "program": "dft", "known_error": "In our tests on 74 crystals, 83 quadrupole couplings of various elements lay typically 10% from the measured ones, and within 25% four times in five, though small ones can be far off."}, "notes": ["The gradients are for atoms at rest. Vzz is the tensor's principal value of largest size. A coupling is the size of eQVzz/h, for the isotope's tabulated quadrupole moment Q (Stone, IAEA, INDC(NDS)-0833, 2021).", "Spin–orbit coupling is left out, which can move the gradients at and beside Sb. In our tests it moved some heavy elements' by next to nothing, and Bi's in Bi₂Se₃ by over half."], "caution": "Some of these results are doubtful; see the notes after them.", "values": {"sites": {"Li": {"Vzz_1e21_V_per_m2": -0.21, "asymmetry": 0.2, "isotope": "7Li", "quadrupole_coupling_size_MHz": 0.203, "highest_NQR_line_MHz": 0.102}, "Sc": {"Vzz_1e21_V_per_m2": -7.42, "asymmetry": 0.0, "isotope": "45Sc", "quadrupole_coupling_size_MHz": 39.5, "highest_NQR_line_MHz": 8.46}, "Sb": {"Vzz_1e21_V_per_m2": -7.84, "asymmetry": 0.0, "Vzz_axis": "along c", "isotope": "121Sb", "quadrupole_coupling_size_MHz": 103, "highest_NQR_line_MHz": 30.9}, "O": {"Vzz_1e21_V_per_m2": -0.82, "asymmetry": 0.0, "isotope": "17O", "quadrupole_coupling_size_MHz": 0.508, "highest_NQR_line_MHz": 0.152}}}, "structure": {"cell": {"a": 4.193, "c": 4.246}, "sites": [["Li", "2e", 0, 0.5, 0.5], ["Sc", "1a", 0, 0, 0], ["Sb", "1c", 0.5, 0.5, 0], ["O", "1b", 0, 0, 0.5]], "relaxed_in": "r²SCAN", "starting_structure": "a calculated one from the Alexandria database"}, "ground_state": {"method": "r²SCAN", "program": "dft", "energy_above_hull_meV_per_atom": 61, "magnetic_order": "none"}, "notes_on_the_results": {"notes": ["By Löwdin's projections, Sb's p orbital along the axis of Vzz holds 1.57 electrons, and the two across it 1.41 each on average. These counts move charge from anions to cations, so they compare only between sites with like neighbours, and to about 0.03 electron. In our tests an imbalance of under 0.2 electron followed the gradient poorly.", "At Li, Sc and O, a coarser mesh of k-points may change the gradient by up to a quarter, or by 0.04 × 10²¹ V/m² where it is small."]}, "run_times": {"this_property": ["r²SCAN single point with electric field gradients, 2 runs (5 atoms): 17 s (2,420 k-points) and 29 s (5,096 k-points) on 4 vCPUs (Intel Xeon).", "r²SCAN single point (5 atoms, 1,134 k-points): 15 s on 4 vCPUs (Intel Xeon).", "Together these used 4.1 vCPU-minutes."]}}